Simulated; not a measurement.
{"formula": "CaAgIn3", "space_group": "P2_1/m", "property": "optical response and colour of a metal", "method": {"name": "r²SCAN", "program": "dft", "known_error": "In our tests on 21 metals, its reflectance near 633 nm missed the measured one by 4 percentage points in the median, but by 19 to 28 in copper, TiN and AuAl₂, and in an earlier test by 38 in VN."}, "notes": ["The spectrum is that of independent particles, without local fields or spin–orbit coupling. The free electrons' damping isn't calculated, but taken as 0.1 eV. The transitions between bands are smeared by 0.1 eV, and their lifetimes, which would smooth peaks and dips, are left out.", "A reflectance is a flat surface's at normal incidence, and the colour is that of its mirror reflection in daylight. They and ε are means over polarisations. The film is free-standing and has that mean ε, and the sunlight is AM1.5G. The sphere is far smaller than the wavelength, and a value for a range is a mean over photon energy.", "r²SCAN puts the filled d bands of Ag too high, so any transitions from them begin too low, in a true metal by some tenths of an eV.", "The lowest plasmon is taken as the first energy at which ε₁ rises through zero with an ε₂ under 2, or under 5 if that zero is sharp. The strongest peak of energy loss can lie far higher. Over 8 eV ε₁ often grazes zero, so the plasmon can be many eV wide, and another zero could have counted. Its energy hasn't been tested against measurement."], "structure": {"cell": {"a": 7.394, "b": 4.561, "c": 7.65, "beta": 105.34}, "sites": [["Ca", "2e", 0.2023, 0.25, 0.1812], ["Ag", "2e", 0.4679, 0.25, 0.7452], ["In", "2e", 0.0721, 0.25, 0.672], ["In", "2e", 0.6688, 0.25, 0.4801], ["In", "2e", 0.7022, 0.25, 0.0959]], "relaxed_in": "r²SCAN", "starting_structure": "a calculated one from the Alexandria database"}, "values": {"unscreened_plasma_energy_of_free_electrons_eV": 4.77, "least_unscreened_plasma_energy_over_polarisations_eV": 3.26, "polarisation_of_plasmon_and_onset": "in the direction in which the crystal conducts best", "lowest_plasmon_eV": 11.04, "interband_onset_eV": null, "reflectance_percent": {"450 nm": 68, "550 nm": 69, "633 nm": 68, "650 nm": 68}, "permittivity_at_633_nm": {"ε1": -12, "ε2": 28}, "interband_ε2": {"0.5 eV": 70, "0.75 eV": 44, "1 eV": 35, "1.25 eV": 40, "1.5 eV": 39, "2 eV": 27, "3 eV": 12, "5 eV": 3.2}, "plasmonic_quality_−ε1/ε2_at_633_nm": 0.44, "colour_CIELAB": {"L*": 86, "a*": -1, "b*": 0, "C*": 1}, "sunlight_absorbed_by_an_opaque_piece_percent": 31, "daylight_through_a_10_nm_film_percent": 17, "width_of_hyperbolic_range_eV": 0.0, "absorption_of_a_small_sphere_in_water_um2_per_um3": {"400 to 700 nm": 12, "700 to 1350 nm": 3.6}, "mean_interband_ε2_from_800_to_2500_nm": 43}, "ground_state": {"method": "r²SCAN", "program": "dft", "energy_above_hull_meV_per_atom": 52, "magnetic_order": "none"}, "notes_on_the_results": {"notes": ["The free electrons' plasma energy is 4.77 eV (5.8 along b, 4.9 at 49° from a and 3.3 at 33° from c). The plasmon is given for light polarised in the direction in which the crystal conducts best. With the transitions between bands, the lowest plasmon lies at 11.04 eV, where that polarisation's ε₁ rises through zero and ε₂, with the free electrons' part, is 0.41.", "For light polarised in the direction in which the crystal conducts best, the ε₂ of the transitions between bands is already over 1 at 0.3 eV, the lowest energy that is looked at, so no onset is given. A clear window, in which it stays under 1 just above the plasmon, is looked for only where the plasmon lies under 5 eV.", "At 633 nm, by axis, ε is −23 + 27i at 28° from a, −8.1 + 34i at 13° from c and −6.6 + 24i along b. Depending on the polarisation, the reflectance runs from 62 to 76%, a contrast of 14 points.", "The absorption of a small sphere of it in water has no strong, clear peak between 0.5 and 5 eV, but rises to 155 μm² per μm³ by 5 eV. The sphere's plasmon needs ε₁ near −3.5 and a small ε₂.", "From 0.52 eV to 1.55 eV, ε₁ is negative for one polarisation and positive for another. But to count as hyperbolic it has to be larger in size than ε₂ in both, and no such range is 0.05 eV wide. Within that stretch it comes nearest at 0.96 eV, where ε is −32 + 28i along b and 26 + 38i at 33° from c."]}, "run_times": {"this_property": ["r²SCAN single point with independent-particle optics (10 atoms, 240 k-points, 120-point k-mesh for the optics, 150 bands, k·p interpolation between the k-points): 26 s on 16 vCPUs (AMD EPYC)."]}}